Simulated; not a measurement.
{"formula": "HgCr2(P2O7)2", "space_group": "P-1", "property": "Bader charges", "method": {"name": "r²SCAN+U (U = 1 eV on Cr), with Bader's analysis of the density", "program": "our DFT code", "known_error": "In our tests on over 100 crystals, our DFT code's and VASP's mean charges of an element differed by 0.01 e in the median, and by about 0.3 e at most, in perchlorates, where our DFT code's match a calculation with all the electrons."}, "notes": ["Sites are numbered by element in the order of the structure's list, and are given only where an element's atoms differ by 0.05 e or more.", "A Bader charge is not an oxidation state: in a salt it's usually smaller, and in an alloy it also counts how the atoms share the space.", "Our own script averages the atoms' charges, and gives any maximum of the density on a bond between two like atoms of a non-metal or metalloid to those atoms.", "The values leave out spin–orbit coupling.", "The remaining notes are on the crystal's structure and ground state.", "In our tests on oxides, the gap in r²SCAN with a U missed measured ones by 0.5 eV on average, and was about as often too wide as too narrow.", "r²SCAN+U can choose the wrong magnetic order, or give one to a crystal that really has none."], "structure": {"cell": {"a": 4.818, "b": 6.854, "c": 7.948, "alpha": 91.81, "beta": 93.12, "gamma": 105.8}, "sites": [["Hg", "1a", 0, 0, 0], ["Cr", "1b", 0, 0, 0.5], ["Cr", "1e", 0.5, 0.5, 0], ["P", "2i", 0.0257, 0.6349, 0.755], ["P", "2i", 0.3836, 0.762, 0.3054], ["O", "2i", 0.1201, 0.8185, 0.6544], ["O", "2i", 0.1384, 0.3112, 0.0896], ["O", "2i", 0.1747, 0.894, 0.306], ["O", "2i", 0.2093, 0.5348, 0.3519], ["O", "2i", 0.2693, 0.5507, 0.8104], ["O", "2i", 0.3733, 0.1905, 0.5618], ["O", "2i", 0.466, 0.7458, 0.1221]], "relaxed_in": "r²SCAN+U (U = 1 eV on Cr)", "starting_structure": "a guess, made by putting other elements into another crystal's structure, and relaxing or resizing it with learned potentials"}, "values": {"mean_charges_e": {"Hg": 1.23, "Cr": 2.01, "P": 3.89, "O": -1.49}, "charges_of_unlike_sites_e": {"O1": -1.5, "O2": -1.37, "O3": -1.48, "O4": -1.59, "O5": -1.49, "O6": -1.49, "O7": -1.48}, "mean_basin_volumes_Å3": {"Hg": 21.4, "Cr": 7.6, "P": 2.8, "O": 14.6}}, "ground_state": {"method": "r²SCAN+U", "program": "our DFT code", "energy_above_hull_meV_per_atom": 0, "magnetic_order": "antiferromagnetic"}, "run_times": {"this_property": ["Our DFT code, r²SCAN+U single point with Bader charges (42 atoms, 96 k-points, spin-polarised): 2.6 min on 16 vCPUs (Intel Xeon)."]}}